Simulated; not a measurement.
{"material": "amorphous SiO₂/largely crystalline HfO₂ with an oxide layer of 50% Dy and 50% Sr", "family": "dipole layers between amorphous silica and largely crystalline hafnia", "design": {"dopant": "Dy", "codopant": "Sr", "share": 50}, "added_cations_1e14_per_cm2": {"Dy": 3.63, "Sr": 3.63}, "method": "Learned potentials made this structure. NEP89 quenched the two films, and PET-MAD relaxed them, and then, with every mass set to 25 u, melted the middle of the stack at 5000 K, held it at 3200 K for 4.5 ps, cooled it to 1400 K in 9 ps and then to 100 K, and relaxed it. r²SCAN in our DFT code at 500 eV (PAW, Γ point, dipole correction) then relaxed it for up to 12 steps, towards 0.12 eV/Å. Atoms tagged 0 stayed where the potentials put them, and those tagged 2 moved as one body. The undoped stacks' and crystalline oxides' values were calculated beforehand in our DFT code, with the same PAW files. A threshold shift is the vacuum step of a blank, which is the same stack with a layer of HfO₂, less this stack's. The learned potential is poor for open 4f shells, so it melted Y in place of Dy, and only the DFT relaxation tells the two apart. There Dy is trivalent, with its 4f electrons held in the core, so their levels are left out of the gap.", "check_against_measurements": "This method missed its check: for six elements, differences between mean shifts were 0.32 V off, where 0.25 was allowed and predicting no change gives 0.44. That supports a large change's direction, and not its size. The other quantities are unchecked. Measured with Dy alone, in other stacks: about −0.25 V from a 1 nm cap, of which an unknown share reached the interface (Van Elshocht et al., Journal of Vacuum Science and Technology B 27, 209, 2009). Measured with Sr alone, in other stacks: the most negative of five caps of unknown dose (Kirsch et al., Applied Physics Letters, 2008), whose shifts were 0.25 to 0.6 V in size (Sivasubramani et al., VLSI Symposium 2007).", "limits": "There is no silicon channel, gate metal or fixed charge, and the layer was put at the interface by hand. The potentials have no explicit long-range electrostatics. PET-MAD's energies favour large dipoles more than r²SCAN's do, so it probably exaggerates differences between layers. The slab's free faces can set its gap. The melt's height is fixed by an assumed volume for each oxide, which the added thickness mostly repeats.", "note": "This is one small glass. Its step scatters from glass to glass by 0.6 to 1.2 V, depending on the layer, so only the mean of many is a prediction. A state's shares are as our DFT code divides it among the atoms, and another division would give other shares.", "caution": "Some of these results are doubtful; see the notes after them.", "zero_of_the_shifts": "The blank only adds HfO₂ to HfO₂, which should shift nothing, yet its vacuum step lies 0.26 ± 0.05 V from that of the stack with no layer, for an unknown cause. So the zero of these shifts is unsure by about that much, and those from the blank were mostly more negative than the measured ones.", "threshold_shift_of_all_cells_V": {"mean": -0.905, "standard_error": 0.085, "cells": 127, "mean_from_the_stack_with_no_layer": -0.65}, "r2SCAN": {"vacuum_step_hafnia_less_silica_eV": -0.651, "slab_gap_eV": 4.256, "highest_filled_state_shares": {"O": 0.94, "Si": 0.02, "Hf": 0.02, "Dy": 0.01, "Sr": 0.01}, "lowest_empty_state_shares": {"O": 0.42, "Si": 0.01, "Hf": 0.54, "Dy": 0.02, "Sr": 0.01}, "threshold_shift_V": -1.171, "largest_force_left_eV_per_angstrom": 0.074, "dopants": {"Dy": {"effective_coordination_number": 4.93, "oxygen_bond_angstrom": 2.236, "share_of_its_oxygens_on_Si": 0.47, "share_of_its_oxygens_on_Hf": 0.53}, "Sr": {"effective_coordination_number": 6.24, "oxygen_bond_angstrom": 2.639, "share_of_its_oxygens_on_Si": 0.5, "share_of_its_oxygens_on_Hf": 0.5}}, "Si_O_Si_bridges": 43, "oxygens_on_one_Si": 10, "O_O_bonds": 0}, "structure_from_the_learned_potentials": {"cell_angstrom": [10.5, 10.5, 29.0], "elements": "O O Si O O O O O O Si Si Si Si O O Si O Si O O O Si Si O O Si O O Si O O O O Si O Si Si O O Si O O O O O O O O Si O O O Si O O O O Si Si Si Si O Si Si O O O O O Si O O Hf O O Hf O Hf Hf O O O Hf Hf O O Hf O Hf O Hf O O O Hf O Hf O O O O O Hf O O O O O O O O O O O O O O O O Hf O O Hf Hf O O O Hf O O Hf Hf O O O Hf O O Hf Hf O Hf Hf Hf O O O O Dy Sr Sr O O O O O Sr Dy O Dy Sr Dy", "tags": "110010010100100011101110111010101001111001101001011001010110000100111010212121212121211122222212111112212222111211112111111211222211222212212122111111111111111111", "positions_angstrom": [[1.309, 4.281, 12.498], [4.501, 8.539, 9.855], [0.344, 5.976, 6.12], [9.718, 9.804, 5.308], [4.961, 1.906, 10.215], [4.152, 6.838, 7.806], [7.251, 0.693, 5.192], [8.227, 7.649, 11.081], [0.529, 8.757, 7.427], [3.71, 9.418, 13.985], [0.458, 9.596, 8.799], [3.5, 6.407, 6.379], [5.108, 5.055, 11.854], [6.832, 5.11, 6.67], [0.654, 3.058, 7.851], [5.507, 4.121, 6.538], [7.086, 0.02, 9.658], [9.082, 7.304, 9.742], [8.173, 6.119, 8.968], [6.113, 8.684, 7.812], [0.824, 2.56, 10.538], [5.391, 3.306, 9.602], [8.167, 8.864, 12.174], [4.323, 5.068, 5.922], [0.81, 8.152, 12.314], [1.22, 7.665, 10.865], [3.976, 4.794, 12.979], [5.189, 3.599, 8.046], [0.198, 2.083, 9.112], [5.562, 2.706, 5.666], [6.768, 9.626, 12.297], [8.28, 10.356, 7.396], [5.053, 9.38, 14.868], [6.818, 10.139, 8.079], [4.544, 0.043, 5.276], [0.145, 3.297, 11.922], [2.489, 4.602, 13.659], [3.898, 8.801, 12.427], [9.487, 8.85, 9.237], [5.759, 1.071, 5.829], [3.595, 9.379, 7.426], [5.231, 6.666, 11.669], [7.02, 3.63, 9.793], [9.48, 6.137, 7.049], [1.913, 5.837, 14.538], [8.721, 3.647, 7.4], [3.735, 7.748, 5.417], [1.441, 9.132, 10.008], [0.486, 8.895, 5.792], [9.157, 1.711, 9.517], [9.207, 4.016, 11.46], [1.92, 6.02, 6.597], [4.563, 8.34, 8.23], [7.617, 1.885, 11.559], [1.916, 9.595, 5.348], [4.615, 4.472, 10.438], [0.292, 7.362, 5.223], [4.1, 7.719, 11.22], [8.267, 0.776, 10.502], [8.717, 0.44, 5.924], [3.476, 9.358, 5.798], [0.119, 4.393, 5.641], [10.071, 3.192, 6.635], [7.648, 3.554, 11.281], [9.642, 1.796, 5.922], [0.574, 0.648, 8.423], [0.1, 6.741, 10.117], [10.281, 2.166, 12.983], [2.701, 3.346, 14.676], [8.234, 5.179, 7.537], [9.081, 10.24, 11.489], [5.866, 0.78, 7.426], [6.569, 5.786, 22.281], [5.086, 5.508, 18.016], [4.82, 6.899, 21.99], [4.747, 9.276, 19.65], [6.568, 4.413, 23.753], [4.911, 4.349, 19.618], [1.321, 3.122, 23.381], [4.59, 2.7, 18.444], [3.071, 4.413, 23.752], [6.57, 8.251, 19.943], [8.32, 8.372, 23.377], [9.902, 1.532, 18.42], [1.322, 9.628, 21.794], [8.288, 2.779, 18.087], [8.382, 4.212, 19.653], [10.109, 3.068, 19.761], [3.069, 5.786, 22.279], [3.069, 9.663, 23.753], [10.07, 0.539, 22.277], [10.07, 4.416, 23.754], [3.07, 1.972, 23.808], [6.57, 7.222, 23.806], [1.238, 9.317, 19.744], [1.321, 4.377, 21.797], [9.841, 6.939, 17.568], [10.021, 5.546, 20.218], [8.229, 0.243, 18.138], [5.937, 1.756, 13.589], [8.289, 5.622, 18.178], [8.318, 4.377, 21.798], [8.32, 3.122, 23.381], [10.07, 8.264, 19.38], [10.07, 1.974, 23.805], [3.069, 7.222, 23.804], [4.82, 1.651, 21.991], [10.07, 7.225, 23.805], [6.282, 1.308, 16.414], [9.98, 0.251, 20.148], [8.753, 8.488, 13.6], [8.318, 9.627, 21.793], [0.115, 10.136, 14.484], [0.966, 5.654, 17.953], [1.771, 2.909, 18.417], [2.926, 8.315, 19.358], [8.319, 6.902, 21.989], [3.064, 5.182, 20.09], [6.563, 5.604, 20.175], [6.545, 1.658, 18.47], [2.927, 0.852, 16.397], [6.615, 0.324, 20.133], [1.152, 10.322, 16.106], [6.569, 0.536, 22.28], [6.598, 3.139, 19.891], [3.092, 0.318, 20.134], [10.069, 9.665, 23.747], [1.321, 8.372, 23.377], [4.819, 9.624, 21.796], [1.321, 1.654, 21.99], [8.293, 9.394, 19.638], [1.175, 4.481, 19.623], [4.821, 4.375, 21.795], [6.571, 1.972, 23.806], [6.57, 9.663, 23.752], [4.82, 8.37, 23.379], [5.163, 8.134, 17.798], [8.32, 1.653, 21.989], [3.069, 0.536, 22.281], [3.06, 1.369, 18.339], [1.319, 6.902, 21.988], [6.596, 6.792, 18.49], [10.069, 5.788, 22.281], [4.821, 3.121, 23.379], [10.449, 1.52, 16.485], [6.587, 4.389, 12.221], [3.452, 0.476, 13.478], [4.918, 0.13, 18.213], [0.264, 7.727, 14.412], [0.64, 4.006, 15.996], [8.399, 0.987, 14.071], [2.689, 6.975, 10.886], [1.215, 0.157, 18.262], [0.634, 8.42, 16.744], [9.797, 6.244, 15.767], [2.456, 8.86, 14.839], [1.068, 0.15, 12.375], [6.264, 9.595, 16.591], [7.958, 8.167, 17.663], [4.448, 1.891, 15.022], [3.059, 6.965, 17.156], [5.321, 0.644, 11.937]]}, "structure_after_r2SCAN": {"cell_angstrom": [10.5, 10.5, 29.0], "elements": "O O Si O O O O O O Si Si Si Si O O Si O Si O O O Si Si O O Si O O Si O O O O Si O Si Si O O Si O O O O O O O O Si O O O Si O O O O Si Si Si Si O Si Si O O O O O Si O O Hf O O Hf O Hf Hf O O O Hf Hf O O Hf O Hf O Hf O O O Hf O Hf O O O O O Hf O O O O O O O O O O O O O O O O Hf O O Hf Hf O O O Hf O O Hf Hf O O O Hf O O Hf Hf O Hf Hf Hf O O O O Dy Sr Sr O O O O O Sr Dy O Dy Sr Dy", "tags": "110010010100100011101110111010101001111001101001011001010110000100111010212121212121211122222212111112212222111211112111111211222211222212212122111111111111111111", "positions_angstrom": [[1.263, 4.36, 12.42], [4.462, 8.545, 9.838], [0.344, 5.976, 6.12], [9.718, 9.804, 5.308], [4.913, 1.879, 10.149], [4.152, 6.838, 7.806], [7.251, 0.693, 5.192], [8.094, 7.673, 10.949], [0.529, 8.757, 7.427], [3.406, 9.378, 13.824], [0.458, 9.596, 8.799], [3.5, 6.407, 6.379], [5.074, 5.067, 11.847], [6.832, 5.11, 6.67], [0.654, 3.058, 7.851], [5.507, 4.121, 6.538], [7.046, 0.037, 9.65], [9.031, 7.324, 9.683], [8.127, 6.123, 8.929], [6.113, 8.684, 7.812], [0.772, 2.543, 10.558], [5.366, 3.291, 9.599], [7.992, 8.818, 12.111], [4.323, 5.068, 5.922], [0.687, 8.073, 12.198], [1.17, 7.61, 10.773], [3.929, 4.86, 12.971], [5.189, 3.599, 8.046], [0.176, 2.075, 9.113], [5.562, 2.706, 5.666], [6.608, 9.601, 12.24], [8.28, 10.356, 7.396], [4.735, 9.282, 14.69], [6.818, 10.139, 8.079], [4.544, 0.043, 5.276], [0.104, 3.335, 11.918], [2.426, 4.649, 13.603], [3.678, 8.749, 12.306], [9.48, 8.878, 9.228], [5.759, 1.071, 5.829], [3.595, 9.379, 7.426], [5.18, 6.676, 11.622], [6.992, 3.62, 9.796], [9.48, 6.137, 7.049], [1.832, 5.866, 14.486], [8.721, 3.647, 7.4], [3.735, 7.748, 5.417], [1.447, 9.1, 9.976], [0.486, 8.895, 5.792], [9.14, 1.676, 9.529], [9.173, 4.047, 11.436], [1.92, 6.02, 6.597], [4.563, 8.34, 8.23], [7.606, 1.916, 11.58], [1.916, 9.595, 5.348], [4.587, 4.444, 10.447], [0.292, 7.362, 5.223], [4.01, 7.67, 11.145], [8.202, 0.788, 10.521], [8.717, 0.44, 5.924], [3.476, 9.358, 5.798], [0.119, 4.393, 5.641], [10.071, 3.192, 6.635], [7.614, 3.573, 11.285], [9.642, 1.796, 5.922], [0.574, 0.648, 8.423], [0.039, 6.715, 10.005], [10.25, 2.268, 13.054], [2.586, 3.359, 14.576], [8.234, 5.179, 7.537], [8.945, 10.209, 11.514], [5.866, 0.78, 7.426], [6.099, 5.486, 21.977], [4.651, 5.251, 17.697], [4.35, 6.599, 21.686], [4.323, 9.022, 19.335], [6.098, 4.113, 23.449], [4.458, 4.108, 19.315], [0.851, 2.822, 23.077], [4.16, 2.463, 18.138], [2.601, 4.113, 23.448], [6.14, 7.972, 19.637], [7.85, 8.072, 23.073], [9.426, 1.276, 18.144], [0.852, 9.327, 21.49], [7.815, 2.511, 17.84], [7.928, 3.956, 19.353], [9.674, 2.814, 19.442], [2.599, 5.486, 21.974], [2.599, 9.363, 23.449], [9.6, 0.239, 21.973], [9.6, 4.115, 23.45], [2.6, 1.672, 23.504], [6.1, 6.922, 23.502], [0.815, 9.072, 19.438], [0.851, 4.077, 21.493], [9.43, 6.659, 17.25], [9.55, 5.277, 19.91], [7.772, -0.043, 17.861], [5.674, 1.75, 13.427], [7.859, 5.35, 17.85], [7.848, 4.077, 21.494], [7.85, 2.822, 23.077], [9.658, 7.999, 19.076], [9.6, 1.674, 23.501], [2.599, 6.922, 23.5], [4.35, 1.351, 21.686], [9.6, 6.925, 23.501], [5.954, 1.105, 16.181], [9.524, -0.026, 19.849], [8.494, 8.223, 13.488], [7.848, 9.327, 21.489], [-0.286, 10.035, 14.244], [0.553, 5.42, 17.674], [1.377, 2.705, 18.133], [2.491, 8.074, 19.026], [7.849, 6.602, 21.685], [2.619, 4.934, 19.802], [6.11, 5.344, 19.855], [6.077, 1.409, 18.242], [2.476, 0.757, 16.109], [6.132, 0.029, 19.839], [0.756, 10.135, 15.853], [6.099, 0.236, 21.976], [6.132, 2.889, 19.632], [2.629, 0.048, 19.833], [9.599, 9.365, 23.443], [0.851, 8.072, 23.073], [4.349, 9.324, 21.492], [0.851, 1.354, 21.686], [7.88, 9.087, 19.351], [0.733, 4.243, 19.326], [4.351, 4.075, 21.491], [6.101, 1.672, 23.502], [6.1, 9.363, 23.448], [4.35, 8.07, 23.075], [4.776, 7.909, 17.488], [7.85, 1.353, 21.685], [2.599, 0.236, 21.977], [2.621, 1.146, 18.059], [0.849, 6.602, 21.684], [6.168, 6.524, 18.17], [9.599, 5.487, 21.977], [4.351, 2.821, 23.075], [9.968, 1.348, 16.209], [6.561, 4.425, 12.216], [3.214, 0.438, 13.301], [4.472, -0.106, 17.898], [-0.037, 7.546, 14.21], [0.379, 3.725, 15.702], [8.171, 1.087, 14.093], [2.629, 6.894, 10.764], [0.767, -0.045, 17.973], [0.196, 8.214, 16.438], [9.507, 5.954, 15.457], [2.098, 8.87, 14.622], [0.868, 0.113, 12.288], [5.98, 9.381, 16.371], [7.567, 7.89, 17.373], [4.201, 1.793, 14.902], [2.677, 6.712, 16.82], [5.104, 0.559, 11.84]]}, "notes_on_the_results": {"known_limit": "Where our DFT code holds a lanthanide's 4f shell in the core, it uses pslibrary's PAW files with an added f projector. That projector was set by agreement with VASP, so a repeat in VASP isn't wholly independent. "}, "run_times": ["melt and quench of 2 cells with the learned potential PET-MAD, 64 runs (162 atoms): 2,756 to 5,917 s each on 4 vCPUs (AMD EPYC, Intel Xeon).", "r²SCAN relaxation in our DFT code, 128 runs (162 atoms): 117 to 657 s each on 16 vCPUs (AMD EPYC, Intel Xeon).", "HSE06 single point in our DFT code, 3 runs (162 atoms): 577 to 1,061 s each on 16 vCPUs (AMD EPYC, Intel Xeon)."]}